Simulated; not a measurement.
{"formula": "Fe3O4", "space_group": "Fd-3m", "property": "relaxed structure and ground state", "method": {"name": "RPBE", "program": "dft", "in_general": "The crystal is relaxed with density functional theory in a plane-wave PAW code, using RPBE, a GGA functional, with spin. DFT starts from a learned potential's guess (PET-MAD or PET-OMat) where that lies near the starting structure, and from the starting structure too where the guess goes far. A few collinear magnetic orders are tried wherever a moment survives, and the relaxation keeps the starting symmetry unless such an order lowers it. All this is at 0 K, for perfectly ordered crystals, without zero-point energy, spin–orbit coupling, a Hubbard U or long-range dispersion forces.", "caveats": ["The ground state's runs didn't search the filling of the open d or f shell, so a state of lower energy, perhaps with a gap, may have been missed."]}, "structure": {"origin_choice": 2, "cell": {"a": 8.482}, "sites": [["Fe", "8a", 0.125, 0.125, 0.125], ["Fe", "16d", 0.5, 0.5, 0.5], ["O", "32e", 0.2545, 0.2545, 0.2545]], "relaxed_in": "RPBE", "starting_structure": "a measured one from the Crystallography Open Database", "before_relaxation": {"space_group": "Fd-3m", "origin_choice": 2, "cell": {"a": 8.395}, "sites": [["Fe", "8a", 0.125, 0.125, 0.125], ["Fe", "16d", 0.5, 0.5, 0.5], ["O", "32e", 0.2546, 0.2546, 0.2546]]}}, "values": {"volume_Å3_per_atom": 10.9, "density_g_per_cm3": 5.04, "formation_energy_eV_per_atom": -1.156, "band_gap_eV": 0.0, "magnetic_order": "ferrimagnetic", "net_spin_moment_μB_per_formula_unit": 4.0, "largest_atomic_spin_moment_μB": 3.47}, "measured": ["Measured at 293 K: a = 8.395 Å (Gatta et al., Physics and Chemistry of Minerals, 2007; COD 9010939). The relaxed volume is 3.1% larger. In the measured cell, the relaxed fractional coordinates put every atom within 0.01 Å of its measured place."], "notes_on_the_results": {"notes": ["Relaxed Fe₃O₄: space group Fd-3m, 14 atoms in the primitive cell, 10.90 Å³ per atom, 5.04 g/cm³", "Neighbours: Fe1 has 4 O at 1.90 Å [FeO₄ tetrahedron]. Fe2 has 6 O at 2.08 Å [FeO₆ octahedron]. O has 4 Fe (1 at 1.90 and 3 at 2.08 Å). The shortest Fe–Fe distance is 3.00 Å.", "Formation energy: −1.156 eV per atom, from ferromagnetic bcc Fe (space group Im-3m) and O₂ molecules.", "Magnetism: ferrimagnetic, with a net moment of 4.00 μB per formula unit (μ₀M = 0.611 T). Spins are parallel out to 3.00 Å, and opposed in all of the Fe1–Fe2 pairs at 3.52 Å and in none of the Fe1–Fe1 pairs at 3.67 Å. The moments within atomic spheres, whose radii are about 0.4 of each atom's shortest bond and so grow with it, are Fe1 −3.31, Fe2 3.47, O 0.07 μB.", "This is the lowest state found from 11 collinear starts. On the structure relaxed from parallel spins, rougher runs with fewer k-points give the states these energies in meV per Fe, by the share of pairs that are opposed: this order (none of Fe2–Fe2 at 3.05 Å and all of Fe1–Fe2 at 3.57 Å), −323; half of Fe2–Fe2 at 3.05 Å and 3/4 of Fe1–Fe2 at 3.57 Å, −231; none of Fe2–Fe2 at 3.05 Å and half of Fe1–Fe2 at 3.57 Å, −179; parallel, 0. With each relaxed and with the full k-points, this state lies 358 meV per Fe below parallel spins. The list leaves out further states, from −169 up.", "Band gap (RPBE): none, so it is a metal. The density of states at the Fermi level, averaged over about 0.1 eV, is 0.51 per eV per atom. Its spin polarisation is 100%, in favour of the minority spin. It is a half-metal: the majority spin has a gap of 0.81 eV, with the Fermi level 0.49 eV above the gap's lower edge."]}, "run_times": {"this_calculation": ["RPBE single point, 14 runs: from 2 s (14 atoms, 5×5×5 k-mesh, light settings) to 93 s (28 atoms, 64 k-points, spin-polarised, light settings) on 4 vCPUs, summing to 4.6 min.", "RPBE single point (28 atoms, 64 k-points, spin-polarised, light settings): 49 s on 16 vCPUs (AMD EPYC).", "RPBE relaxation (14 atoms, 7×7×7 k-mesh, spin-polarised, 5 steps): 12 s on 16 vCPUs (AMD EPYC).", "RPBE relaxation (14 atoms, 6×6×6 k-mesh, spin-polarised, 5 steps): 94 s on 4 vCPUs (Intel Xeon).", "RPBE single point with band energies (14 atoms, 9×9×9 k-mesh, bands at 68 k-points, spin-polarised): 8 s on 16 vCPUs (AMD EPYC).", "RPBE single point with band energies (14 atoms, 9×9×9 k-mesh, bands at 2 k-points, spin-polarised): 19 s on 4 vCPUs (AMD EPYC).", "Together these used 44 vCPU-minutes."]}}